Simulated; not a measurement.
{"formula": "Na2(HPO3F)2·5H2O", "space_group": "C2/c", "property": "electric field gradients and quadrupole couplings", "method": {"name": "r²SCAN+rVV10", "program": "dft", "known_error": "In our tests on 74 crystals, 83 quadrupole couplings of various elements lay typically 10% from the measured ones, and within 25% four times in five, though small ones can be far off."}, "notes": ["The gradients are for atoms at rest. Vzz is the tensor's principal value of largest size. A coupling is the size of eQVzz/h, for the isotope's tabulated quadrupole moment Q (Stone, IAEA, INDC(NDS)-0833, 2021). A site's number counts its element's sites in the structure's order.", "Our tests had no ²H. Where water or a CH₃, NH₃ or NH₄ group turns, a measured coupling is an average, and can be far smaller.", "The remaining notes are on the crystal's structure and ground state.", "The gap in r²SCAN+rVV10 is typically 20 to 30% too narrow, by our tests."], "caution": "Some of these results are doubtful; see the notes after them.", "values": {"sites": {"Na": {"Vzz_1e21_V_per_m2": 0.46, "asymmetry": 0.66, "Vzz_axis": "at 72° to its shortest bond (to O)", "isotope": "23Na", "quadrupole_coupling_size_MHz": 1.17, "highest_NQR_line_MHz": 0.625}, "H1": {"Vzz_1e21_V_per_m2": 3.86, "asymmetry": 0.12, "isotope": "2H", "quadrupole_coupling_size_MHz": 0.267, "highest_NQR_line_MHz": 0.208}, "H2": {"Vzz_1e21_V_per_m2": 3.32, "asymmetry": 0.12, "isotope": "2H", "quadrupole_coupling_size_MHz": 0.229, "highest_NQR_line_MHz": 0.179}, "H3": {"Vzz_1e21_V_per_m2": 3.77, "asymmetry": 0.12, "isotope": "2H", "quadrupole_coupling_size_MHz": 0.26, "highest_NQR_line_MHz": 0.203}, "H4": {"Vzz_1e21_V_per_m2": 3.89, "asymmetry": 0.11, "isotope": "2H", "quadrupole_coupling_size_MHz": 0.269, "highest_NQR_line_MHz": 0.209}, "H5": {"Vzz_1e21_V_per_m2": 3.66, "asymmetry": 0.11, "isotope": "2H", "quadrupole_coupling_size_MHz": 0.253, "highest_NQR_line_MHz": 0.197}, "H6": {"Vzz_1e21_V_per_m2": 2.24, "asymmetry": 0.12, "isotope": "2H", "quadrupole_coupling_size_MHz": 0.155, "highest_NQR_line_MHz": 0.121}, "P": {"Vzz_1e21_V_per_m2": 6.86, "asymmetry": 0.87}, "O1": {"Vzz_1e21_V_per_m2": -14.4, "asymmetry": 0.76, "isotope": "17O", "quadrupole_coupling_size_MHz": 8.9, "highest_NQR_line_MHz": 2.45}, "O2": {"Vzz_1e21_V_per_m2": -13.5, "asymmetry": 0.81, "isotope": "17O", "quadrupole_coupling_size_MHz": 8.38, "highest_NQR_line_MHz": 2.29}, "O3": {"Vzz_1e21_V_per_m2": 7.81, "asymmetry": 0.15, "isotope": "17O", "quadrupole_coupling_size_MHz": 4.83, "highest_NQR_line_MHz": 1.44}, "O4": {"Vzz_1e21_V_per_m2": -13.8, "asymmetry": 0.83, "isotope": "17O", "quadrupole_coupling_size_MHz": 8.53, "highest_NQR_line_MHz": 2.32}, "O5": {"Vzz_1e21_V_per_m2": 10.9, "asymmetry": 0.82, "isotope": "17O", "quadrupole_coupling_size_MHz": 6.73, "highest_NQR_line_MHz": 1.83}, "O6": {"Vzz_1e21_V_per_m2": 8.45, "asymmetry": 0.16, "isotope": "17O", "quadrupole_coupling_size_MHz": 5.23, "highest_NQR_line_MHz": 1.56}, "F": {"Vzz_1e21_V_per_m2": 16.8, "asymmetry": 0.02}}}, "structure": {"cell": {"a": 19.17, "b": 5.166, "c": 12.349, "beta": 110.48}, "sites": [["Na", "8f", 0.02, 0.0876, 0.3802], ["H", "8f", 0.0406, 0.4448, 0.7584], ["H", "8f", 0.0836, 0.3738, 0.0152], ["H", "8f", 0.1133, 0.1293, 0.0884], ["H", "8f", 0.1531, 0.3955, 0.4374], ["H", "8f", 0.1568, 0.2666, 0.554], ["H", "8f", 0.2326, 0.51, 0.812], ["P", "8f", 0.164, 0.1607, 0.7842], ["O", "4e", 0, 0.435, 0.25], ["O", "8f", 0.0676, 0.2056, 0.0354], ["O", "8f", 0.0849, 0.112, 0.7695], ["O", "8f", 0.1233, 0.3469, 0.4835], ["O", "8f", 0.1831, 0.4522, 0.8171], ["O", "8f", 0.19, 0.0774, 0.6875], ["F", "8f", 0.2151, 0.0135, 0.895]], "relaxed_in": "r²SCAN+rVV10", "starting_structure": "a calculated one from the Materials Project"}, "ground_state": {"method": "r²SCAN+rVV10", "program": "dft", "energy_above_hull_meV_per_atom": 8, "magnetic_order": "none"}, "notes_on_the_results": {"notes": ["Where the asymmetry is near 1, Vzz's sign and axis say little."]}, "run_times": {"this_property": ["r²SCAN+rVV10 single point with electric field gradients (58 atoms, 81 k-points): 25 s on 16 vCPUs (AMD EPYC)."]}}